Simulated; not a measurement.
{"formula": "Y2Pd5Cu2Zn", "space_group": "P4/mbm", "property": "electric field gradients and quadrupole couplings", "method": {"name": "r²SCAN", "program": "our DFT code", "known_error": "In our tests on 74 crystals, 83 quadrupole couplings of various elements lay typically 10% from the measured ones, and within 25% four times in five, though small ones can be far off."}, "notes": ["The gradients are for atoms at rest. Vzz is the tensor's principal value of largest size. A coupling is the size of eQVzz/h, for the isotope's tabulated quadrupole moment Q (Stone, IAEA, INDC(NDS)-0833, 2021). A site's number counts its element's sites in the structure's order."], "caution": "Some of these results are doubtful; see the notes after them.", "structure": {"cell": {"a": 9.315, "c": 3.81}, "sites": [["Y", "4g", 0.1755, 0.6755, 0], ["Pd", "2c", 0, 0.5, 0.5], ["Pd", "8j", 0.0682, 0.2015, 0.5], ["Cu", "4g", 0.3773, 0.8773, 0], ["Zn", "2a", 0, 0, 0]], "relaxed_in": "r²SCAN", "starting_structure": "a calculated one from the Alexandria database"}, "values": {"sites": {"Y": {"Vzz_1e21_V_per_m2": -4.02, "asymmetry": 0.16}, "Pd1": {"Vzz_1e21_V_per_m2": -12.2, "asymmetry": 0.53, "isotope": "105Pd", "quadrupole_coupling_size_MHz": 195, "highest_NQR_line_MHz": 55.6}, "Pd2": {"Vzz_1e21_V_per_m2": -7.78, "asymmetry": 0.06, "isotope": "105Pd", "quadrupole_coupling_size_MHz": 124, "highest_NQR_line_MHz": 37.2}, "Cu": {"Vzz_1e21_V_per_m2": -5.86, "asymmetry": 0.6, "Vzz_axis": "along c", "isotope": "63Cu", "quadrupole_coupling_size_MHz": 31.2, "highest_NQR_line_MHz": 16.5}, "Zn": {"Vzz_1e21_V_per_m2": -2.12, "asymmetry": 0.0, "isotope": "67Zn", "quadrupole_coupling_size_MHz": 6.25, "highest_NQR_line_MHz": 1.87}}}, "ground_state": {"method": "r²SCAN", "program": "our DFT code", "energy_above_hull_meV_per_atom": 51, "magnetic_order": "none"}, "notes_on_the_results": {"notes": ["By Löwdin's projections, Cu's d orbitals hold 9.72 electrons, and dxy + dx²−y² − (dxz + dyz)/2 − dz² is 0.00, with z along the axis of Vzz. These counts move charge from anions to cations, so they compare only between sites with like neighbours, and to about 0.03 electron. A positive imbalance makes Vzz more positive, but uneven p orbitals, which aren't counted, often outweigh it.", "The gradient at Pd1 and Pd2 is what is left of large parts that cancel. In our repeats of gradients over 0.3 × 10²¹ V/m² that passed our other checks, our DFT code's and VASP's sizes differed by over a quarter at 3 of 36 sites of Pd and 12 of 55 of Pt.", "At Y, Pd1, Pd2 and Zn, a coarser mesh of k-points may change the gradient by up to a quarter, or by 0.04 × 10²¹ V/m² where it is small."]}, "run_times": {"this_property": ["Our DFT code, r²SCAN single point with electric field gradients, 2 runs (20 atoms): 33 s (256 k-points) and 38 s (550 k-points) on 16 vCPUs (Intel Xeon).", "Our DFT code, r²SCAN single point (20 atoms, 256 k-points): 41 s on 16 vCPUs (Intel Xeon).", "Together these used 30 vCPU-minutes."]}}